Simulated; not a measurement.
{"formula": "La5Sn4", "space_group": "C2/m", "property": "plasma frequency and Fermi velocity", "method": {"name": "r²SCAN", "program": "The DFT code and BoltzTraP2 26.3.1", "known_error": "In our tests on 28 metals, its plasma frequencies missed the measured ones by 13% in the median and were mostly too high, most of all in the magnets Fe and FeSn, at 1.7 and 2.6 times the measured."}, "notes": ["BoltzTraP2 interpolated the bands from 1543 irreducible k-points. The sums over the Fermi surface are at 300 K, without spin–orbit coupling. The plasma frequency is Drude's, unscreened. All electrons are taken to have one mean free path λ, which isn't calculated. Correlations that make electrons heavier are left out.", "These are the figures of the magnetic order that is given, and can change much with that order."], "caution": "The crystal's structure or ground state is in some doubt; see the notes after the results.", "values": {"plasma_frequency_eV": 1.93, "rms_fermi_velocity_1e5_m_per_s": 2.88, "resistivity_times_mean_free_path_1e-16_ohm_m2": 41.0, "lowest_plasma_frequency_eV": 1.34, "highest_plasma_frequency_eV": 2.35, "resistivity_times_mean_free_path_along_best_axis_1e-16_ohm_m2": 27.8, "resistivity_times_mean_free_path_along_worst_axis_1e-16_ohm_m2": 81.5, "spin_polarisation_of_current_percent": 5}, "structure": {"cell": {"a": 11.969, "b": 4.854, "c": 11.142, "beta": 113.51}, "sites": [["La", "2a", 0, 0, 0], ["La", "4i", 0.0921, 0, 0.3901], ["La", "4i", 0.2507, 0, 0.8339], ["Sn", "4i", 0.3655, 0, 0.3878], ["Sn", "4i", 0.4492, 0, 0.1641]], "relaxed_in": "r²SCAN", "starting_structure": "a calculated one from the Alexandria database"}, "ground_state": {"method": "r²SCAN", "program": "dft", "energy_above_hull_meV_per_atom": 66, "magnetic_order": "ferromagnetic", "kind_of_order_is_decided_in_this_method": false}, "notes_on_the_results": {"notes": ["The plasma frequency is 2.35 eV along [101], 1.96 at 3° from [10−1] and 1.34 along b, with a root mean square of 1.93.", "The resistivity times λ is 27.8 × 10⁻¹⁶ Ω m² along [101], 40.1 at 3° from [10−1] and 81.5 along b, with a harmonic mean of 41.0.", "The mean plasma frequency is 1.40 eV for the majority spin and 1.33 eV for the minority spin, which add in squares. In these sums the two spins have 0.27 and 0.30 states per eV and atom, with root-mean-square velocities of 3.04 and 2.72 × 10⁵ m/s. With one relaxation time, the current's spin polarisation is 5%, in favour of the majority spin.", "The remaining notes are on the crystal's structure and ground state.", "The crystal lies 66 meV per atom above another structure of this formula, a measured one (COD 1523631) in space group Pnma.", "The magnetic order is undecided, since the lowest states are too close to rank with confidence. DFT often gives a metal weak moments that the real one lacks, so this one's may not be real."]}, "run_times": {"this_property": ["r²SCAN single point with band energies, 8 runs (9 atoms, 320 k-points, spin-polarised): from 59 s (bands at 320 k-points) to 2.7 min (bands at 771 k-points) on 16 vCPUs, summing to 16 min.", "BoltzTraP2, band interpolation and Boltzmann transport, 4 runs (9 atoms): from 3 s (11 bands, 69 irreducible k-points) to 14 s (12 bands, 1,543 irreducible k-points) on 4 vCPUs (AMD EPYC), summing to 24 s.", "Together these used 4.2 vCPU-hours."]}}